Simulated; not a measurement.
{"what": "The passage of one Sc atom through monolayer 1H-WS₂ with a vacancy of one W and three of its S neighbours (cut from the upper face).", "series": ["Metals through monolayer 1H-WS₂ with a vacancy of one W and three of its S neighbours (cut from the upper face) (the metal changes)", "Sc through openings in monolayer 1H-WS₂ (the opening changes)"], "method": "Plane-wave PAW DFT in our DFT code, with a smooth cutoff about 330 eV, Gaussian smearing of 0.01 eV, a dipole correction and a search for lower electronic states at each minimum and top. Structures, and every value that names no other method, are from r²SCAN+rVV10 on Γ alone, at its own lattice constant. The values of HSE06+rVV10, rev-vdW-DF2, RPBE are single points at those structures, and not their own minima or saddles. HSE06's rVV10 has our DFT code's own fitted damping. RPBE has no dispersion. Each value under energies includes the change that r²SCAN+rVV10 gave on a Γ-centred 3×3 k-mesh. The periodic cell is neutral, with one guest, and the sheet free-standing, with no substrate, metal film or field. Energies are static, with no zero-point or thermal terms, and with collinear spin and no spin–orbit coupling.", "search": "The learned potential PET-MAD-S 1.6 proposed the structures: it dropped the atom on up to ten spots of each face (or of one, where they're alike) and put it at 16 random places in the sheet, all within 2.4 Å of the defect's middle. The minima and tops given here were then relaxed in r²SCAN+rVV10, with every atom free and the cell fixed, the tops by a climbing elastic band. The atom was also dropped into the widest channel, and straight over the potential's best landing, in r²SCAN+rVV10 itself. The path is the lowest over all those hops, which may be joined through copies by symmetry. Hops that looked far lower than the highest weren't climbed. No path was tried on which the atom stays behind in place of one of the sheet's, so a lower route may exist. The landings and the path were chosen on the coarser k-mesh. In choosing the deepest minimum, one more within 0.15 eV of the lowest was also compared on the finer one.", "lab_check": "The barriers are unchecked, as we found no measured one for a metal's passage through a known opening. Against related measurements, mostly on supported sheets or bulk crystals, r²SCAN+rVV10 missed two of our marks. Taking a top under the free atom's energy plus 0.3 eV as passable, it gave 4 of 5 reported outcomes (3 of them inferred with DFT's help), but not the only one that was blocked, Au at bilayer silica. For K on graphene it gave a binding 46% (0.46 eV) stronger, and a height just over 7% lower, than those on graphite, against marks of 25% and 7%. It met our marks on 6 bond lengths in graphene's holes (1.2% off on average; 4 are EXAFS fits of N-doped carbon powders) and on adatoms' sites and magnetism (5 of 6 right, but not Co's site).", "known_errors": "The search can miss a lower path or minimum. A second one, with other random starts and twice the effort, moved 5 of 58 random cases' barriers by over 0.1 eV: one down by 0.4 eV (53%), and four up by 8 to 14%. Another learned potential led DFT to a barrier over 0.1 eV lower in 2 of 27 (by 4 to 5%), and to such a deeper minimum in 1 of 28 (by 7% of its binding). Cells about twice as large moved 10 barriers by 0.05 eV on average (1.5% of their mean, but 45% of the smallest), and their binding energies by up to 7%, though the cases that depend most on the k-mesh weren't among them. In 4 cases VASP, on the same structures, differed by up to 0.02 eV in the barrier (at most 8%) and up to 0.13 eV in the binding energy (29% of that one).", "definitions": "A minimum counts if the guest has pulled none of the sheet's atoms from its place and lies within 3.2 Å of the defect's axis, or else only where no other was found. A landing is the lowest such one that an atom dropped from that side relaxed into, which can lie within the sheet, or at which the proposed paths stopped at over 2.1 Å from the middle on that side, if the way from there has the same top. A barrier is the path's top over that landing, so it leaves out the energy to get away again afterwards. The binding energy is the free atom's and the empty sheet's, less that of the deepest minimum that counts, which needn't lie on the path. A height is over the sheet's middle plane, as that lies about the atom. The solid metal is hcp Sc.", "empty_sheet": {"cell": "W26S51", "unstrained_lattice_constant_A": 3.17, "faces_are_alike": false, "widest_straight_channel_radius_to_the_nuclei_A": 1.7, "cell_moment_muB": {"r²SCAN+rVV10": 0.0, "HSE06+rVV10": 0.0, "rev-vdW-DF2": 0.0, "RPBE": 0.0}, "highest_filled_and_lowest_empty_level_from_the_upper_vacuum_eV": {"r²SCAN+rVV10": [-5.67, -4.69], "HSE06+rVV10": [-5.92, -4.55]}, "about": "This is the lowest form that was found from starts near the plain cut. One whose atoms have hopped to other sites could be lower.", "largest_move_as_the_opening_relaxed_A": 2.45, "rebuilt": "Its lowest form that was found, which is used here, has moved one S from a height of -1.6 to 0.8 Å."}, "free_atom_moment_muB": {"r²SCAN+rVV10": 1.0, "HSE06+rVV10": 1.0, "rev-vdW-DF2": 1.0, "RPBE": 1.0}, "outcome": "In r²SCAN+rVV10 the opening holds the atom 4.6 eV more tightly than the perfect sheet does, so getting away costs more than passing.", "energies": {"barrier_from_above_eV": {"r²SCAN+rVV10": 0.35, "HSE06+rVV10": 0.26, "rev-vdW-DF2": 0.42, "RPBE": 0.36}, "barrier_from_below_eV": {"r²SCAN+rVV10": 0.14, "HSE06+rVV10": 0.06, "rev-vdW-DF2": 0.17, "RPBE": 0.15}, "binding_energy_eV": {"r²SCAN+rVV10": 6.49, "HSE06+rVV10": 6.33, "rev-vdW-DF2": 6.35, "RPBE": 5.7}, "top_over_the_free_atom_eV": {"r²SCAN+rVV10": -6.14, "HSE06+rVV10": -6.07, "rev-vdW-DF2": -5.94, "RPBE": -5.34}, "deepest_minimum_over_the_solid_metal_eV": {"r²SCAN+rVV10": -2.29}, "top_over_the_solid_metal_eV": {"r²SCAN+rVV10": -1.95}, "deepest_minimum_over_an_adatom_on_the_perfect_sheet_eV": {"r²SCAN+rVV10": -4.62, "HSE06+rVV10": -4.89, "rev-vdW-DF2": -4.54, "RPBE": -4.52}, "top_over_an_adatom_on_the_perfect_sheet_eV": {"r²SCAN+rVV10": -4.28, "HSE06+rVV10": -4.64, "rev-vdW-DF2": -4.13, "RPBE": -4.16}}, "agreement": {"barrier_from_above": "The 4 functionals span 0.16 eV (46% of r²SCAN+rVV10's value), and agree on the sign.", "binding_energy": "The 4 functionals span 0.79 eV (12% of r²SCAN+rVV10's value), and agree on the sign.", "top_over_the_free_atom": "The 4 functionals span 0.80 eV (13% of r²SCAN+rVV10's value), and agree on the sign."}, "rates": {"about": "log₁₀ of the passages a second of an atom at the upper landing, by Arrhenius's law with an assumed, and not calculated, attempt frequency of 10¹³ per second. It leaves out getting away on the far side, and the atom's leaving by easier ways.", "at_100_C": {"r²SCAN+rVV10": 8.3, "HSE06+rVV10": 9.5, "rev-vdW-DF2": 7.3, "RPBE": 8.1, "spread_in_decades": 2.2}, "at_400_C": {"r²SCAN+rVV10": 10.4, "HSE06+rVV10": 11.1, "rev-vdW-DF2": 9.9, "RPBE": 10.3, "spread_in_decades": 1.2}}, "landing_from_above": {"height_A": 0.51, "nearest_neighbours_A": {"S": [2.42, 2.58, 2.58], "W": [2.88, 2.88, 3.28, 3.29]}, "guest_hirshfeld_moment_muB": 0.13, "guest_bader_charge_e": 1.57, "largest_move_of_a_sheet_atom_A": 0.75, "cell_moment_muB": {"r²SCAN+rVV10": 1.0, "HSE06+rVV10": 1.0, "rev-vdW-DF2": 1.0, "RPBE": 1.0}, "highest_filled_and_lowest_empty_level_from_the_upper_vacuum_eV": {"r²SCAN+rVV10": [-5.52, -5.17], "HSE06+rVV10": [-5.77, -5.09]}}, "landing_from_below": {"height_A": -1.19, "nearest_neighbours_A": {"S": [2.38, 2.38, 2.56], "W": [2.9, 2.9, 3.39, 3.4]}, "guest_hirshfeld_moment_muB": 0.01, "guest_bader_charge_e": 1.6, "largest_move_of_a_sheet_atom_A": 0.6, "cell_moment_muB": {"r²SCAN+rVV10": 1.0, "HSE06+rVV10": 1.0, "rev-vdW-DF2": 1.0, "RPBE": 1.0}, "highest_filled_and_lowest_empty_level_from_the_upper_vacuum_eV": {"r²SCAN+rVV10": [-5.67, -5.2], "HSE06+rVV10": [-5.87, -5.1]}}, "top_of_the_path": {"height_A": -0.66, "nearest_neighbours_A": {"S": [2.38, 2.38, 2.53], "W": [3.04, 3.04, 3.27, 3.27, 3.37, 3.37]}, "guest_hirshfeld_moment_muB": 0.02, "guest_bader_charge_e": 1.62, "largest_move_of_a_sheet_atom_A": 0.67, "cell_moment_muB": {"r²SCAN+rVV10": 1.0, "HSE06+rVV10": 1.0, "rev-vdW-DF2": 1.0, "RPBE": 1.0}, "highest_filled_and_lowest_empty_level_from_the_upper_vacuum_eV": {"r²SCAN+rVV10": [-5.73, -5.39], "HSE06+rVV10": [-5.99, -5.3]}, "energy_of_bending_the_sheet_alone_eV": 1.91}, "path": {"about": "From above to below, in r²SCAN+rVV10, without the finer mesh. Energies count from the landing from above, and the images' include the smearing's entropy.", "steps": [{"minimum_eV": 0.0, "height_A": 0.51, "nearest_neighbours_A": {"S": [2.42, 2.58, 2.58], "W": [2.88, 2.88, 3.28, 3.29]}}, {"hop": "climbed", "top_eV": 0.37, "images_height_A": [0.51, 0.18, -0.21, -0.66, -1.19], "images_eV": [0.0, 0.16, 0.26, 0.37, 0.23], "images_cell_moment_muB": [1.0, 1.0, 1.0, 1.0, 1.0]}, {"minimum_eV": 0.23, "height_A": -1.19, "nearest_neighbours_A": {"S": [2.38, 2.38, 2.56], "W": [2.9, 2.9, 3.39, 3.4]}}], "crosses_this_far_from_the_axis_A": 0.2}, "structures": {"about": "Cartesian positions in Å, from r²SCAN+rVV10, of the guest and of 24 of the sheet's atoms about its way.", "cell": [[14.265, 8.236, 0.0], [-14.265, 8.236, 0.0], [0.0, 0.0, 17.0]], "empty": ["W 3.17 0.02 -0.01", "S 4.71 -0.87 1.56", "S 4.72 -0.92 -1.58", "S -2.96 1.71 1.44", "S -3.17 1.83 -1.69", "S 1.16 -0.67 0.84", "W -1.57 2.78 -0.19", "S 0.06 1.61 -1.25", "S -1.55 4.51 1.47", "W 1.62 2.80 -0.10", "S 3.09 1.85 1.53", "S 3.17 1.78 -1.62", "S 1.56 4.56 1.51", "S 1.63 4.58 -1.64", "W -1.62 -2.80 -0.10", "S -0.05 -3.60 1.53", "S 0.05 -3.64 -1.62", "W 1.57 -2.75 -0.01", "S 3.10 -3.64 1.56", "S 3.16 -3.63 -1.58", "S -3.17 -3.63 1.51", "S -4.68 -0.91 1.47", "W -3.19 -0.04 -0.19", "S -1.36 -0.86 -1.25"], "landing_from_above": ["Sc -0.44 0.25 0.53", "W 3.17 -0.04 0.08", "S 4.76 -0.88 1.61", "S 4.69 -0.94 -1.53", "S -2.88 1.66 1.42", "S -3.16 1.82 -1.72", "S 1.49 -0.86 1.49", "W -1.54 2.81 -0.21", "S 0.06 1.71 -1.53", "S -1.54 4.53 1.45", "W 1.54 2.79 -0.09", "S 3.07 1.87 1.53", "S 3.13 1.72 -1.56", "S 1.53 4.57 1.50", "S 1.61 4.58 -1.65", "W -1.65 -2.73 -0.09", "S -0.08 -3.59 1.53", "S 0.07 -3.57 -1.56", "W 1.62 -2.72 0.08", "S 3.14 -3.68 1.61", "S 3.16 -3.59 -1.53", "S -3.20 -3.61 1.50", "S -4.69 -0.93 1.45", "W -3.20 -0.07 -0.22", "S -1.46 -0.91 -1.53"], "landing_from_below": ["Sc 0.52 -0.30 -1.13", "W 3.17 -0.05 0.03", "S 4.73 -0.89 1.62", "S 4.74 -0.96 -1.53", "S -2.97 1.71 1.42", "S -3.21 1.85 -1.70", "S 1.29 -0.74 1.28", "W -1.57 2.76 -0.21", "S 0.02 1.95 -1.74", "S -1.53 4.48 1.46", "W 1.57 2.79 -0.18", "S 3.04 1.85 1.49", "S 3.16 1.72 -1.63", "S 1.54 4.52 1.47", "S 1.63 4.62 -1.67", "W -1.63 -2.75 -0.18", "S -0.08 -3.56 1.49", "S 0.09 -3.60 -1.63", "W 1.63 -2.72 0.02", "S 3.13 -3.65 1.62", "S 3.20 -3.62 -1.53", "S -3.14 -3.59 1.47", "S -4.64 -0.92 1.46", "W -3.17 -0.02 -0.21", "S -1.67 -0.99 -1.75"], "top_of_the_path": ["Sc 0.19 -0.11 -0.66", "W 3.15 -0.04 0.05", "S 4.73 -0.88 1.62", "S 4.71 -0.95 -1.52", "S -2.97 1.71 1.40", "S -3.20 1.84 -1.71", "S 1.40 -0.81 1.45", "W -1.55 2.75 -0.23", "S 0.06 1.98 -1.80", "S -1.53 4.48 1.45", "W 1.58 2.81 -0.16", "S 3.05 1.86 1.51", "S 3.17 1.73 -1.59", "S 1.55 4.54 1.48", "S 1.64 4.63 -1.67", "W -1.64 -2.77 -0.16", "S -0.09 -3.57 1.51", "S 0.08 -3.61 -1.59", "W 1.61 -2.70 0.05", "S 3.13 -3.66 1.62", "S 3.17 -3.60 -1.52", "S -3.16 -3.61 1.48", "S -4.64 -0.91 1.45", "W -3.16 -0.03 -0.23", "S -1.68 -1.04 -1.80"]}, "run_times": ["relaxation with r²SCAN+rVV10 in our DFT code (3 atoms): 5 s on 8 vCPUs (AMD EPYC).", "starting structures, relaxed by the learned potential PET-MAD-S 1.6 (77 atoms): 60 s on 4 vCPUs (AMD EPYC).", "r²SCAN+rVV10 relaxations in our DFT code, with searches for lower electronic states, 31 runs (77 to 78 atoms): 67 to 1,002 s each on 16 vCPUs (AMD EPYC, Intel Xeon).", "a search for resting places and paths, by the learned potential PET-MAD-S 1.6 (78 atoms): 315 s on 8 vCPUs (AMD EPYC).", "r²SCAN+rVV10 climbing elastic band in our DFT code, with a search for lower electronic states at its top (78 atoms): 493 s on 16 vCPUs (AMD EPYC).", "single points in our DFT code, with searches for lower electronic states, by r²SCAN+rVV10, rev-vdW-DF2, RPBE, 6 runs (1 to 78 atoms): 48 to 1,203 s each on 16 vCPUs (AMD EPYC, Intel Xeon, Intel Xeon 6975P-C).", "HSE06+rVV10 single point in our DFT code, started from r²SCAN+rVV10's, with searches for lower electronic states, 3 runs (78 atoms): 43 to 49 s each on one H100.", "single points in our DFT code, with searches for lower electronic states, by r²SCAN+rVV10 (77 atoms): 332 s on 16 vCPUs (AMD EPYC).", "HSE06+rVV10 single point in our DFT code, started from r²SCAN+rVV10's, with searches for lower electronic states, 2 runs (1 to 77 atoms): 12 to 36 s each on one H200.", "r²SCAN+rVV10 relaxation of the solid metal in our DFT code (2 atoms): 35 s on 8 vCPUs (AMD EPYC)."]}